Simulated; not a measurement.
{"title": "On LaF₃(0001), one La atom takes 2 PMe₃", "sort": "ligand addition", "process": "A model of a step in thermal atomic layer etching. Materials and reagents are varied systematically, so this pair needn't be a known or workable etch.", "surface": "LaF₃(0001). The reacting atom is one of the top La atoms, chosen for its low coordination. It starts with 9 F as neighbours, of which no F is terminal.", "notation": "Each energy is that of its equation's right side less the left, so it's negative where energy is released. What isn't in square brackets is a gas. PMe₃ is trimethylphosphine.", "series": [{"series": "On fluorides and fluorinated surfaces, a metal atom takes 2 PMe₃", "what_changes": "the surface", "here": "LaF₃(0001)"}, {"series": "On LaF₃(0001), one La atom takes 2 of a neutral base", "what_changes": "the ligand", "here": "PMe₃"}, {"series": "On LaF₃(0001), one La atom takes one PMe₃ after another", "what_changes": "their number", "here": 2}], "method": {"slab": "The slab was cut from the crystal, at r²SCAN+rVV10's lattice, as a stoichiometric and nonpolar one whose ending the learned potential PET-MAD chose. Both its sides were relaxed in r²SCAN+rVV10 before its lowest atoms were held. For this record DFT relaxed all but the 24 held atoms of the slab's 108 (La₂₇F₈₁), in a periodic cell of 12.39 by 12.39 Å at 60° (1.33 nm²) that is 30 Å high.", "dft": "Plane-wave PAW DFT in our DFT code, with a cutoff of 570 eV (around which the plane waves fade out), the Γ point alone, Gaussian smearing of 0.02 eV and a dipole correction. Each gas is one molecule in a box, at the same cutoff. Structures were converged on r²SCAN+rVV10's own forces, to 0.03 eV/Å unless a doubt says otherwise, by our optimiser, in which a learned potential only chooses the next point. Each energy is then a single point with a search for lower electronic states, magnetic ones included. The values in HSE06-D3(BJ), rev-vdW-DF2, RPBE and ωB97M-V are such single points on r²SCAN+rVV10's structures, and not those methods' own minima or saddles. RPBE has no dispersion term, so can put a state that dispersion binds, as it does a large adsorbed molecule, far too high.", "search": "Each changed surface was searched with the potential PET-MAD-S 1.6, learned from r²SCAN without spin, with D3(BJ) added, in 144 to 480 relaxations from random starts, short hot dynamics, ligands placed anew and hops of anions. Only forms in which every ligand is whole and bonded to the reacting atom, and no other metal atom has moved by over 1.6 Å, were counted. Those counts include a deeper search, from new starts and with more moves of anions, for the surface without its La atom and 3 F. The vacancy was also searched without the limit on moves, which gained 0.1 eV at most. Molecules' shapes and spins were searched with the learned potential OrbMol-v2. DFT relaxed the lowest one or few of each, and its own lowest is given. A lower form may exist.", "crystal": "The bulk crystal is LaF₃ in the space group P-3c1, relaxed in r²SCAN+rVV10, with a 4×4×3 mesh of k-points."}, "known_errors": ["This sort of step hasn't been checked against measurements on surfaces.", "A search with twice the effort and another seed led DFT to a form of one of the changed surfaces over 0.1 eV lower in 11 of 46 repeated cases (by up to 1.33 eV). Those repeats were made without any deeper search. On halides, slabs with 1.5 to 2.1 times the atoms changed 12 cases' energies by 0.076 eV on average (2.1% of their mean size), and by at most 0.22. VASP, on the same structures and where it found the same total moments, changed 26 cases' energies by 0.035 eV on average (1.3% of their mean size), and by at most 0.18. A finer k-mesh changed 24 cases' energies by 0.007 eV on average (0.2% of their mean size), and by at most 0.08.", "With two or more ligands on the atom, one search alone can miss a far lower form. ", "Molecules and crystals passed our check of the changes between like cases, against measured or tabulated enthalpies, which include the vibrations that these energies lack. r²SCAN+rVV10's mean errors, with their shares of the enthalpies' mean size, were 0.17 eV (5%) for 19 sublimations of halides, 0.10 eV (9%) for 13 gaseous dimers and adducts, 0.31 eV (33%) for 9 gas reactions that each exchange two to four F for Cl (half of it from InF₃ alone) and 0.33 eV (35%) for 4 reactions that form gaseous acetylacetonates. In the first two groups its values mostly lie above the enthalpies. On r²SCAN+rVV10's structures the four shares were 4, 8, 50 and 52% in HSE06-D3(BJ); 11, 10, 39 and 46% in rev-vdW-DF2; 43, 42, 41 and 53% in RPBE; 4, 5, 35 and 24% in ωB97M-V.", "Energies are electronic ones, extrapolated to no smearing, with no zero-point, thermal or entropy terms and no spin–orbit coupling. They hold for this slab and coverage, and the slab's size wasn't varied for this case.", "These are differences between minima. No barrier was calculated, nor any decomposition of the ligands, and each gas is the one written molecule, though some would condense or form larger ones."], "values": [{"quantity": "energy for the atom to leave as its plain halide", "definition": "[the starting surface] → [the surface without its La atom and 3 F] + LaF₃", "eV": {"r²SCAN+rVV10": 6.3, "HSE06-D3(BJ)": 5.88, "rev-vdW-DF2": 5.32, "RPBE": 3.04, "ωB97M-V": 6.5}, "agreement": "The 4 methods with dispersion agree on the sign, and span 1.18 eV, or 19% of r²SCAN+rVV10's value. RPBE, without dispersion, has the same sign as r²SCAN+rVV10."}, {"quantity": "energy of the whole removal from this site", "definition": "[the starting surface] + 2 PMe₃ → [the surface without its La atom and 3 F] + LaF₃(PMe₃)₂", "eV": {"r²SCAN+rVV10": 4.68, "HSE06-D3(BJ)": 4.22, "rev-vdW-DF2": 3.87, "RPBE": 2.12, "ωB97M-V": 4.93}, "agreement": "The 4 methods with dispersion agree on the sign, and span 1.06 eV, or 23% of r²SCAN+rVV10's value. RPBE, without dispersion, has the same sign as r²SCAN+rVV10."}, {"quantity": "energy of the whole removal from the bulk crystal", "definition": "[one La atom's share of the bulk crystal] + 2 PMe₃ → LaF₃(PMe₃)₂", "eV": {"r²SCAN+rVV10": 2.95, "HSE06-D3(BJ)": 2.75, "rev-vdW-DF2": 2.48, "RPBE": 1.45, "ωB97M-V": 3.16}, "agreement": "The 4 methods with dispersion agree on the sign, and span 0.68 eV, or 23% of r²SCAN+rVV10's value. RPBE, without dispersion, has the same sign as r²SCAN+rVV10."}], "notes": ["In 144 relaxations, from the site as it was prepared, the potential found no minimum for the La atom with 2 PMe₃ on it, or for a state on the way to it. Most often a ligand was no longer bonded to the reacting atom. So the values that need it aren't given."], "states": {"about": "All of these are r²SCAN+rVV10's, unless a key names another method. An atom's number is its place in the cell, and a bonded neighbour is any atom within about 1.3 times the sum of the covalent radii. A slab's gap and edges are those of the whole thin slab at its k-points, surface states and underside included, so they aren't the material's own. Where a molecule has no bound empty level, its LUMO is a state of its box. The dipole is the whole cell's, and is positive where its positive end is on top. Numbers differ from state to state. Positions are those of the reacting atom, its ligands and their bonded neighbours, or of the atoms around a vacancy, with the vacuum along +z.", "each": [{"state": "the starting surface", "formula": "La₂₇F₈₁", "bonded_neighbours_Å": {"La27": "9 F at 2.37 to 2.97"}, "bonds_that_tie_it_to_the_surface_Å": {"La27": [2.37, 2.41, 2.42, 2.43, 2.48, 2.49, 2.51, 2.59, 2.97]}, "bader_charges_e": {"La27": 2.39}, "gap_eV": {"r²SCAN+rVV10": 6.93, "HSE06-D3(BJ)": 9.03}, "band_edges_from_the_vacuum_eV": {"r²SCAN+rVV10": {"highest_filled": -8.97, "lowest_empty": -2.04}, "HSE06-D3(BJ)": {"highest_filled": -10.04, "lowest_empty": -1.01}}, "dipole_e_Å": 0.01, "positions_Å": "La27 4.07 2.27 14.47; F65 6.55 1.16 13.26; F75 4.26 2.13 12.07; F83 3.93 4.47 13.26; F84 1.91 1.52 13.26; F85 4.13 0.00 13.67; F86 2.06 3.58 15.10; F87 6.19 3.58 14.66; F98 5.65 0.96 15.67; F99 2.54 0.83 15.67"}, {"state": "the surface with 1 PMe₃ on its La atom", "formula": "La₂₇PC₃H₉F₈₁", "other_starts_relaxed_by_dft_lie_higher_by_eV": [0.01], "bonded_neighbours_Å": {"La27": "9 F at 2.41 to 2.88, P109 3.12"}, "bonds_that_tie_it_to_the_surface_Å": {"La27": [2.41, 2.44, 2.45, 2.49, 2.49, 2.5, 2.53, 2.74, 2.88]}, "ligands'_bonds_to_metal_atoms_Å": ["PMe₃: P109–La27 3.12"], "rise_from_its_starting_place_Å": 0.06, "bader_charges_e": {"La27": 2.34, "P109": 1.67, "sum over the ligands": 0.11}, "gap_eV": {"r²SCAN+rVV10": 4.36, "HSE06-D3(BJ)": 5.71}, "dipole_e_Å": 0.4}, {"state": "PMe₃", "formula": "PC₃H₉", "bader_charges_e": {"P1": 1.6}}, {"state": "the surface without its La atom and 3 F", "formula": "La₂₆F₇₈", "other_starts_relaxed_by_dft_lie_higher_by_eV": [0.05, 0.15], "bonded_neighbours_Å": {"F82": "La15 2.37, La26 2.47, La14 2.67", "F73": "La25 2.37, La26 2.58, La24 2.66", "F81": "La5 2.45, La24 2.46, La22 2.61", "F94": "La7 2.43, La19 2.55, La25 2.61", "F84": "La19 2.33, La22 2.37", "F83": "La7 2.31, La14 2.42", "F95": "La14 2.32, La15 2.37", "La15": "8 F at 2.37 to 2.96"}, "gap_eV": {"r²SCAN+rVV10": 6.39, "HSE06-D3(BJ)": 8.53}, "dipole_e_Å": 0.2, "positions_Å": "La15 0.14 2.26 14.46; F73 4.30 2.24 11.92; F81 4.04 4.77 13.41; F82 2.01 1.29 13.35; F83 4.10 -0.75 15.29; F84 -5.83 3.83 15.07; F94 6.53 1.07 13.49; F95 1.17 0.60 15.81"}, {"state": "LaF₃(PMe₃)₂", "formula": "LaP₂C₆H₁₈F₃", "bonded_neighbours_Å": {"La1": "F3 2.14, F4 2.17, F2 2.18, P18 3.15, P5 3.15"}, "bader_charges_e": {"La1": 2.17, "F2": -0.78, "F3": -0.78, "F4": -0.78, "P5": 1.62, "P18": 1.62}, "homo_lumo_gap_eV": {"r²SCAN+rVV10": 5.28, "HSE06-D3(BJ)": 5.96}, "positions_Å": "La1 8.60 10.90 9.40; F2 9.90 10.52 7.69; F3 6.47 10.79 9.26; F4 9.61 11.37 11.27; P5 10.00 13.58 8.52; C6 9.91 15.31 9.12; C7 11.68 13.08 9.05; C8 10.22 13.79 6.72; H9 9.91 15.31 10.21; H10 8.98 15.77 8.78; H11 10.75 15.90 8.76; H12 12.43 13.81 8.74; H13 11.70 12.97 10.13; H14 11.90 12.12 8.59; H15 10.39 12.80 6.29; H16 11.06 14.44 6.49; H17 9.31 14.21 6.28; P18 10.13 8.34 10.42; C19 10.14 8.07 12.23; C20 10.29 6.65 9.75; C21 11.80 9.03 10.14; H22 9.23 7.54 12.53; H23 11.01 7.49 12.54; H24 10.15 9.04 12.72; H25 10.43 6.70 8.67; H26 9.38 6.08 9.95; H27 11.14 6.12 10.19; H28 12.58 8.36 10.52; H29 11.94 9.20 9.07; H30 11.87 9.99 10.66"}, {"state": "LaF₃", "formula": "LaF₃", "bonded_neighbours_Å": {"La1": "F2 2.10, F3 2.10, F4 2.10"}, "bader_charges_e": {"La1": 2.24, "F4": -0.75}}]}, "run_times": ["r²SCAN+rVV10 relaxation in our DFT code, with the learned potential PET-MAD choosing the steps, 9 runs (104 to 121 atoms): 36 to 237 s each on 16 vCPUs (AMD EPYC, Intel Xeon).", "r²SCAN+rVV10 single point in our DFT code, with a search for lower electronic states, 9 runs (104 to 121 atoms): 54 to 128 s each on 16 vCPUs (AMD EPYC).", "search for low forms with the learned potential PET-MAD and D3(BJ), 6 runs (104 to 121 atoms): 709 to 3,701 s each on 16 vCPUs (AMD EPYC, Intel Xeon).", "search for low forms with the learned potential PET-MAD and D3(BJ) (108 atoms): 1,878 s on 32 vCPUs (AMD EPYC).", "rev-vdW-DF2 single point in our DFT code, with a search for lower electronic states, 4 runs (104 to 121 atoms): 42 to 328 s each on 16 vCPUs (AMD EPYC, Intel Xeon).", "RPBE single point in our DFT code, with a search for lower electronic states, 4 runs (104 to 121 atoms): 34 to 129 s each on 16 vCPUs (AMD EPYC, Intel Xeon).", "HSE06-D3(BJ) single point in our DFT code, with a search for lower electronic states, 2 runs (104 to 108 atoms): 15 to 16 s each on one H100.", "ωB97M-V single point in our DFT code, with a search for lower electronic states, 3 runs (104 to 108 atoms): 33 to 36 s each on one H200.", "HSE06-D3(BJ) single point in our DFT code, with a search for lower electronic states (121 atoms): 747 s on 16 vCPUs (Intel Xeon).", "ωB97M-V single point in our DFT code, with a search for lower electronic states (121 atoms): 3,139 s on 16 vCPUs (Intel Xeon).", "search for a molecule's low forms with the learned potential OrbMol-v2, 3 runs (4 to 30 atoms): 17 to 167 s each on 8 vCPUs (AMD EPYC).", "r²SCAN+rVV10 relaxation of a molecule in our DFT code, with the learned potential OrbMol-v2 choosing the steps, 3 runs (4 to 30 atoms): 23 to 153 s each on 16 vCPUs (AMD EPYC, Intel Xeon).", "r²SCAN+rVV10 single point of a molecule in our DFT code, with a search for lower electronic states, 2 runs (4 to 13 atoms): 30 to 38 s each on 8 vCPUs (AMD EPYC).", "rev-vdW-DF2 single point of a molecule in our DFT code, with a search for lower electronic states, 2 runs (4 to 13 atoms): 22 s each on 8 vCPUs (AMD EPYC).", "RPBE single point of a molecule in our DFT code, with a search for lower electronic states, 2 runs (4 to 13 atoms): 13 s each on 8 vCPUs (AMD EPYC).", "HSE06-D3(BJ) single point of a molecule in our DFT code, with a search for lower electronic states, 2 runs (4 to 13 atoms): 27 to 32 s each on 8 vCPUs (AMD EPYC).", "ωB97M-V single point of a molecule in our DFT code, with a search for lower electronic states, 2 runs (4 to 13 atoms): 83 to 84 s each on 8 vCPUs (AMD EPYC).", "r²SCAN+rVV10 single point of a molecule in our DFT code, with a search for lower electronic states (30 atoms): 73 s on 16 vCPUs (AMD EPYC).", "rev-vdW-DF2 single point of a molecule in our DFT code, with a search for lower electronic states (30 atoms): 53 s on 16 vCPUs (AMD EPYC).", "RPBE single point of a molecule in our DFT code, with a search for lower electronic states (30 atoms): 44 s on 16 vCPUs (Intel Xeon).", "HSE06-D3(BJ) single point of a molecule in our DFT code, with a search for lower electronic states (30 atoms): 194 s on 16 vCPUs (Intel Xeon).", "a run of our DFT code that needed more memory (30 atoms): 131 s on 16 vCPUs (AMD EPYC).", "ωB97M-V single point of a molecule in our DFT code, with a search for lower electronic states (30 atoms): 290 s on 32 vCPUs (Intel Xeon).", "HSE06-D3(BJ) single point in our DFT code, with a search for lower electronic states (104 atoms): 16 s on one H200.", "r²SCAN+rVV10 single point of the bulk crystal in our DFT code, with a search for lower electronic states (24 atoms): 11 s on 16 vCPUs (AMD EPYC).", "rev-vdW-DF2 single point of the bulk crystal in our DFT code, with a search for lower electronic states (24 atoms): 9 s on 16 vCPUs (AMD EPYC).", "RPBE single point of the bulk crystal in our DFT code, with a search for lower electronic states (24 atoms): 9 s on 16 vCPUs (AMD EPYC).", "HSE06-D3(BJ) single point of the bulk crystal in our DFT code, with a search for lower electronic states (24 atoms): 364 s on 16 vCPUs (AMD EPYC).", "ωB97M-V single point of the bulk crystal in our DFT code, with a search for lower electronic states (24 atoms): 36 s on one H200."]}